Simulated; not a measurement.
{"series": "Substitutes for Sb, and its vacancy, at the 30° Shockley partial (Al core) in AlSb", "what_changes": "the defect", "about": "These values are gathered from the members' own records, and the series may have further members that aren't given here. A pair of members is compared in the methods that have both. The methods disagree on it if two put it in opposite orders, each by more than any stated margin, and it's otherwise too close to tell if one is within that margin. Signs are counted likewise. A percentage is null where the mean size is within the margin. Agreement between methods doesn't show that they're right.", "quantities": [{"quantity": "the binding energy at the best place found, with the Fermi level at mid-gap unless a note says otherwise, in eV (positive for attraction)", "methods_and_checks": ["Plane-wave PAW DFT, on periodic arrays of dislocations 1 to 4 nm apart. r²SCAN relaxed the structures, and the other methods are single points. This kind of calculation missed its small check against measurements. In Si, r²SCAN binds neutral O 44% and neutral B 90% more strongly than measured, and neutral Au 53% more weakly, though measurements average over sites. A weaker check of sites, mostly against images of nitride alloys, passed with 9 of 10: in eight cases in GaN, AlN and diamond (four from one experiment) r²SCAN puts the solute on the observed side of the core, as its size alone would, and in GaN it picks the dislocation that gathers more Al, but not the one that gathers more Mg. Binding energies in other hosts, and the charge levels, are unchecked."], "members": [{"member": "vacancy", "note": "Its charge is −1 at the core and −1 in the perfect crystal. Its record lists doubts.", "r²SCAN": 1.02, "HSE06": 1.02, "dielectric-dependent r²SCAN hybrid": 1.04}, {"member": "C", "note": "Its charge is −1 at the core and −1 in the perfect crystal. Its record lists doubts."}, {"member": "N", "r²SCAN": 0.7, "HSE06": 0.73, "dielectric-dependent r²SCAN hybrid": 0.73}, {"member": "O", "note": "Its charge is +1 at the core and −1 in the perfect crystal. Its record lists doubts.", "r²SCAN": 0.83, "HSE06": 1.02, "dielectric-dependent r²SCAN hybrid": 0.96}, {"member": "Al", "note": "Its charge is 0 at the core and −2 in the perfect crystal.", "r²SCAN": 0.39, "HSE06": 0.46, "dielectric-dependent r²SCAN hybrid": 0.42}, {"member": "Si", "note": "Its charge is −1 at the core and −1 in the perfect crystal. Its record lists doubts.", "r²SCAN": -0.05, "HSE06": -0.06, "dielectric-dependent r²SCAN hybrid": -0.05}, {"member": "P", "r²SCAN": 0.22, "HSE06": 0.23, "dielectric-dependent r²SCAN hybrid": 0.23}, {"member": "S", "note": "Its charge is +1 at the core and +1 in the perfect crystal. Its record lists doubts.", "r²SCAN": 0.6, "HSE06": 0.61, "dielectric-dependent r²SCAN hybrid": 0.62}, {"member": "Ga", "note": "Its charge is 0 at the core and −2 in the perfect crystal.", "r²SCAN": 0.27, "HSE06": 0.38}, {"member": "Ge", "note": "Its charge is −1 at the core and −1 in the perfect crystal. Its record lists doubts.", "r²SCAN": -0.06, "HSE06": -0.08, "dielectric-dependent r²SCAN hybrid": -0.07}, {"member": "As", "r²SCAN": 0.15, "HSE06": 0.15, "dielectric-dependent r²SCAN hybrid": 0.15}, {"member": "Se", "note": "Its charge is +1 at the core and +1 in the perfect crystal. Its record lists doubts.", "r²SCAN": 0.49, "HSE06": 0.5, "dielectric-dependent r²SCAN hybrid": 0.51}, {"member": "In", "note": "Its charge is 0 at the core and −1 in the perfect crystal.", "r²SCAN": 0.57, "HSE06": 0.65, "dielectric-dependent r²SCAN hybrid": 0.58}, {"member": "Te", "note": "Its charge is +1 at the core and +1 in the perfect crystal. Its record lists doubts."}]}]}